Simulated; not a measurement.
{"formula": "MgV(CO3)2", "space_group": "R-3", "property": "band gap", "method": {"name": "HSE06, without phonons or spin–orbit coupling", "program": "dft", "known_error": "In our tests on seven magnetic oxides of Ti or V, HSE06's gap was 0.9 to 2.2 eV wider than the measured one."}, "notes": ["Whether the gap is direct is judged in the zone of the magnetic cell, which is twice as large as the crystal's primitive cell and folds its bands.", "Excitations within a partly filled d shell can absorb light far below this gap.", "The remaining notes are on the crystal's structure and ground state.", "r²SCAN+U can choose the wrong magnetic order, or give one to a crystal that really has none."], "values": {"band_gap_eV": 4.02, "gap_type": "indirect", "least_direct_gap_eV": 4.06, "sizes_of_the_largest_moments_within_atomic_spheres_μB": {"V": 2.32}}, "structure": {"cell": {"a": 4.689, "c": 15.048}, "sites": [["Mg", "3a", 0, 0, 0], ["V", "3b", 0, 0, 0.5], ["C", "6c", 0, 0, 0.2515], ["O", "18f", 0.0085, 0.2782, 0.7487]], "relaxed_in": "r²SCAN+U (U = 1 eV on V)", "starting_structure": "a calculated one from the Open Quantum Materials Database"}, "ground_state": {"method": "r²SCAN+U", "program": "dft", "energy_above_hull_meV_per_atom": 15, "band_gap_eV": 2.92, "magnetic_order": "antiferromagnetic"}, "run_times": {"this_property": ["HSE06 single point with band energies (20 atoms, 48 k-points, bands at 6 k-points, spin-polarised): 59 s on 16 vCPUs (AMD EPYC)."]}}